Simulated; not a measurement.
{"formula": "Mg2CdZnSe4", "space_group": "I-42m", "property": "piezoelectric response", "method": {"name": "r²SCAN+rVV10, from the Berry phases and stresses of strained cells, the Born charges and the vibrations at Γ, at 0 K, with the response to a field in r²SCAN", "program": "dft", "known_error": "In our tests of r²SCAN on three crystals like wurtzite, d₃₃ was 2 to 20% from the measured one, and a soft crystal's coefficients, or those whose electrons' and atoms' parts largely cancel, can be much further off."}, "notes": ["The coefficients are the independent ones of one domain, in Voigt's notation, with x along a and y in the plane of a and b. e is for a held strain, and d for a free crystal.", "The remaining notes are on the crystal's structure and ground state.", "The gap in r²SCAN+rVV10 is typically 20 to 30% too narrow, by our tests."], "caution": "Some of these results are doubtful; see the notes after them.", "structure": {"cell": {"a": 5.917, "c": 11.71}, "sites": [["Mg", "4d", 0, 0.5, 0.25], ["Cd", "2a", 0, 0, 0], ["Zn", "2b", 0, 0, 0.5], ["Se", "8i", 0.2359, 0.2359, 0.3755]], "relaxed_in": "r²SCAN+rVV10", "starting_structure": "a calculated one from the Alexandria database"}, "values": {"largest_longitudinal_e_C_per_m2": 0.23, "largest_longitudinal_d_pC_per_N": 4.3, "largest_shear_d_pC_per_N": 7.7, "size_of_hydrostatic_d_pC_per_N": 0.0, "largest_longitudinal_g_mV_m_per_N": 58.8, "largest_thickness_coupling_k2_percent": 0.8, "largest_shear_thickness_coupling_k2_percent": 2.1, "largest_clamped_film_e31f_C_per_m2": 0.21, "largest_harvesting_figure_GPa": 0.6, "e_C_per_m2": {"e14": -0.19, "e36": -0.21}, "d_pC_per_N": {"d14": -7.2, "d36": -7.7}, "elastic_constants_GPa": {"C11": 70.6, "C12": 48.8, "C13": 48.1, "C33": 68.0, "C44": 26.9, "C66": 27.5}}, "ground_state": {"method": "r²SCAN+rVV10", "program": "dft", "energy_above_hull_meV_per_atom": 20, "magnetic_order": "none"}, "notes_on_the_results": {"notes": ["The longitudinal e is largest in size along (x, y, z) = (0.58, 0.58, 0.58), at −0.23 C/m². Of that, +0.62 comes from the electrons with the atoms held, and −0.85 from the atoms' shifts.", "A plate's most nearly longitudinal thickness vibration has a coupling k² of up to 0.8%, with the plate's normal along (x, y, z) = (0.57, 0.57, 0.58). Along it, the static permittivity with the cell held is 8.0, and the stiffness against stretching is 92 GPa. A shear thickness vibration's k² is up to 2.1%, with the normal along (x, y, z) = (0.70, 0.00, 0.71).", "In a film that its substrate holds in the plane, the transverse coefficient e₃₁,f, which is the charge on its faces for a stretch in the plane, is up to 0.21 C/m² in size, with the film's normal along (x, y, z) = (0.57, 0.57, 0.58). The harvesting figure e₃₁,f²/ε is up to 0.6 GPa, with the normal along (x, y, z) = (0.57, 0.57, 0.59), where the film's relative permittivity is 8.1.", "In size, the largest longitudinal d is 4.3 pC/N, along (x, y, z) = (0.58, 0.58, 0.58). The largest voltage coefficient g of a plate with electrodes on its faces, which is d over the free crystal's permittivity, both along its normal, is 58.8 mV m/N, along (x, y, z) = (0.58, 0.58, 0.58). The largest shear coefficient of any cut is 7.7 pC/N in size, with the field along c, and the shear in the plane normal to the field. The crystal isn't polar, so an equal pressure on all sides gives no polarisation.", "The electrons' and the atoms' parts largely cancel, so e and the figures that follow from it are rough."]}, "run_times": {"this_property": ["r²SCAN+rVV10 finite-difference Γ-point phonons with their ground state (8 atoms, 75 k-points): 2.7 min on 16 vCPUs (Intel Xeon).", "r²SCAN DFPT permittivity and Born charges with their ground state (8 atoms, 75 k-points, 144-point k-mesh for the field's response in a reduced basis): 6.7 min on 4 vCPUs (Intel Xeon).", "r²SCAN+rVV10 single point with Berry-phase polarisation, 5 runs (8 atoms, 5×5×5 k-mesh): 57 to 92 s each on 4 vCPUs (Intel Xeon), summing to 6.1 min.", "Together these used 94 vCPU-minutes."]}}